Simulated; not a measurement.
{"formula": "In3AlAs4", "space_group": "P-43m", "property": "a dopant's or impurity's charge states, levels and formation energy", "of": {"defect": "interstitial Ta"}, "series": ["Guests between the atoms in In3AlAs4 (P-43m)", "Ta between the atoms in different crystals"], "results": {"r²SCAN+rVV10": {"method": {"name": "r²SCAN+rVV10 supercell at one k-point, searched from several starting structures in PBEsol, with more supplied afterwards, corrected for its size, and set against HSE06's band edges, with the energies of the states that are stable or nearly so from a larger supercell of 96 atoms at four k-points", "program": "VASP 6.6.1 for the supercells and the alignment of the band edges, and our DFT code for the host's permittivities, gap in HSE06 and competing phases, with our own scripts for the search, the relaxations and the size correction", "known_error": "As it's run here, against 10 measured levels of interstitials (all in Si or Ge), this method was 0.08 eV off on average, or 7% of the gap (18% at worst), where guessing mid-gap is 27% off. Any that it didn't find in the gap (2) count as at its edge. That passed our mark. As it's run here, against 33 measured levels of 4d and 5d metals on a site (21 in Si or Ge), this method was 0.18 eV off on average, or 14% of the gap (35% at worst), and mostly too high, where guessing mid-gap is 26% off. Any that it didn't find in the gap (5) count as at its edge. That passed our mark. The tests of the method as it's run here weren't blind: the calculation, and our rules for which values count, were refined after results on those cases had been seen, though nothing was fitted to them. Formation energies were checked only for 8 interstitial 3d metals in Si, and were 0.43 eV (16%) from measured ones on average, and mostly too low.", "formation_energies": "They are VASP's, all lowered by 0.06 eV, which is our DFT code's difference from it on single points at a charge of +2, each with its own elements. That is because VASP's PAW files here are lighter."}, "values": {"host_band_gap_in_HSE06_eV": 1.04, "stable_charges": [5, 3, 2, 1], "further_charges_may_be_stable": true, "transition_levels": [{"charges": "+5/+3", "above_valence_band_eV": 0.06, "below_conduction_band_eV": 0.97}, {"charges": "+3/+2", "above_valence_band_eV": 0.47, "below_conduction_band_eV": 0.56}, {"charges": "+2/+1", "above_valence_band_eV": null, "below_conduction_band_eV": null}], "formation_energy_with_fermi_level_at_valence_band_top_eV": {"+5": 2.15, "+4": 2.23, "+3": 2.27, "+2": 2.75, "+1": null}, "formation_energy_with_fermi_level_in_mid_gap_eV": 3.79, "growth_for_these_energies": {"favours_the_defect": "most", "chemical_potentials_from_elements_at_0_K_eV": {"Ta": -0.6}, "in_equilibrium_with": ["the phases into which the crystal would decompose, in its place", "elemental In", "solid InAs from the Materials Project", "solid TaAs from the Materials Project"]}, "unpaired_electrons": {"+5": 0, "+3": 0, "+2": 3}}, "bader_charges": {"method": "Bader's partition of r²SCAN+rVV10's density in our DFT code, on VASP's structures and spins, in units of e. They are usually much smaller than formal charges.", "by_the_cell's_charge": {"+5": {"guest": 1.47, "nearest_neighbours": [{"element": "As", "count": 4, "mean_charge": -1.1, "in_the_perfect_crystal": -1.15}]}, "+3": {"guest": 1.12, "nearest_neighbours": [{"element": "Al", "count": 1, "mean_charge": 1.83, "in_the_perfect_crystal": 2.08}, {"element": "As", "count": 4, "mean_charge": -0.98, "in_the_perfect_crystal": -1.15}]}, "+2": {"guest": 0.96, "nearest_neighbours": [{"element": "In", "count": 3, "mean_charge": 0.78, "in_the_perfect_crystal": 0.84}, {"element": "Al", "count": 1, "mean_charge": 2.07, "in_the_perfect_crystal": 2.08}, {"element": "As", "count": 6, "mean_charge": -1.17, "in_the_perfect_crystal": -1.15}]}}}, "second_code": {"method": "Our DFT code repeated the stable states in r²SCAN+rVV10 as single points on VASP's structures and spins, with its own PAW files and its own energies of the elements. It then searched each for a lower electronic state, with the spin free and the atoms held. The structures, the band edges, any change in a larger supercell and any hydrogen-like estimate are taken from the first calculation, so those aren't checked.", "levels_above_valence_band": {"(+5/+3)": {"VASP_eV": 0.06, "dft_eV": 0.09, "difference_as_percent_of_the_gap": 2.4}, "(+3/+2)": {"VASP_eV": 0.47, "dft_eV": 0.44, "difference_as_percent_of_the_gap": -3.1}}, "formation_energy_from_the_elements_in_mid_gap": {"VASP_eV": 3.24, "dft_eV": 3.19, "difference_as_percent": -1.7}, "search_by_charge": {"+5": "It found no state more than 0.05 eV lower.", "+3": "It found no state more than 0.05 eV lower.", "+2": "It found no state more than 0.05 eV lower."}}, "g0w0": {"method": "Our DFT code ran G₀W₀ from r²SCAN, without spin–orbit coupling, on the host's own cell, with a k-mesh of 3×3×3, and on the defect's closed shells, with the supercell's 48 sites and one k-point. A closed shell's quasiparticle gives the level with the atoms held, and our own code corrects that for the cell's size, taking its charge as a point. VASP's energy of the relaxation that follows is added where an electron leaves, and subtracted where one arrives. A level that takes several electrons at once is the mean of its steps. These levels weren't converged in the cell's size or checked against measurements, and a d or f level can depend strongly on the functional from which G₀W₀ starts.", "host's_gap_eV": 1.07, "levels": {"(+5/+3)": {"r²SCAN+rVV10's_level_as_percent_of_HSE06's_gap": 6, "G₀W₀'s_level_above_its_valence_band_eV": 0.09, "as_percent_of_its_gap": 8, "steps": [{"from_charge": 5, "to_charge": 4, "G₀W₀'s_level_with_the_atoms_held_eV": 0.13, "r²SCAN+rVV10's_relaxation_energy_eV": 0.09, "change_in_a_larger_supercell_eV": 0.11}, {"from_charge": 3, "to_charge": 4, "G₀W₀'s_level_with_the_atoms_held_eV": -0.43, "r²SCAN+rVV10's_relaxation_energy_eV": 0.52, "change_in_a_larger_supercell_eV": -0.06, "doubt": "The guest has a host atom's site at a charge of +3 but not at +4, so this relaxation energy includes that rearrangement."}]}}}}, "HSE06": {"method": {"name": "HSE06 supercell at one k-point, with the atoms relaxed from where r²SCAN+rVV10 left them after a search in PBEsol, and from the structures that were supplied afterwards, and corrected for its size, with r²SCAN+rVV10's changes of energy in a larger supercell of 96 atoms at four k-points", "program": "Our DFT code, after the semilocal runs in VASP 6.6.1, with our own scripts for the search, the relaxations and the size correction", "known_error": "As it's run here, against 9 measured levels of interstitials (all in Si or Ge), this method was 0.13 eV off on average, or 12% of the gap (28% at worst), where guessing mid-gap is 26% off. Any that it didn't find in the gap (2) count as at its edge. That missed our pass mark, since it lacked over a fifth of the levels. It gave no value for 1 more. As it's run here, against 33 measured levels of 4d and 5d metals on a site (21 in Si or Ge), this method was 0.12 eV off on average, or 10% of the gap (32% at worst), and mostly too high, where guessing mid-gap is 26% off. Any that it didn't find in the gap (6) count as at its edge. That passed our mark. The tests of the method as it's run here weren't blind: the calculation, and our rules for which values count, were refined after results on those cases had been seen, though nothing was fitted to them."}, "values": {"host_band_gap_eV": 1.04, "stable_charges": null, "transition_levels": [{"charges": "+5/+4", "above_valence_band_eV": 0.05, "below_conduction_band_eV": 0.98}, {"charges": "+4/+3", "above_valence_band_eV": 0.17, "below_conduction_band_eV": 0.87}, {"charges": "+3/+2", "above_valence_band_eV": 0.36, "below_conduction_band_eV": 0.67}, {"charges": "+2/+1", "above_valence_band_eV": null, "below_conduction_band_eV": null}, {"charges": "+1/0", "above_valence_band_eV": null, "below_conduction_band_eV": null}], "capture_of_a_carrier": {"check_of_the_relaxation_energy": {"method": "r²SCAN+rVV10 in VASP, on its own structures, corrected for each cell's size", "in_the_first_supercell_at_one_k_point_eV": 0.46, "in_96_atoms_with_four_k_points_eV": 0.68}, "doubt": "In r²SCAN+rVV10 a larger supercell with four k-points makes the relaxation energy 48% higher. Neither cell's value is known to be right. This capture's own is the first cell's, so it and the distance, Huang–Rhys factor, barrier and emission that go with it can't be trusted. The zero-phonon line doesn't depend on it.", "charge_before": 4, "captures": "electron", "zero_phonon_line_eV": 0.87, "relaxation_energy_eV": 0.32, "mean_phonon_energy_meV": null, "huang_rhys_factor": null, "classical_barrier_to_nonradiative_capture_eV": null, "emission_peak_if_radiative_eV": null, "emission_width_at_300_K_eV": null}}}, "DD-RSH-CAM": {"method": {"name": "DD-RSH-CAM supercell at one k-point, with the atoms relaxed from where r²SCAN+rVV10 left them after a search in PBEsol, and from the structures that were supplied afterwards, and corrected for its size, with r²SCAN+rVV10's changes of energy in a larger supercell of 96 atoms at four k-points", "program": "Our DFT code, after the semilocal runs in VASP 6.6.1, with our own scripts for the search, the relaxations and the size correction", "known_error": "As it's run here, against 9 measured levels of interstitials (all in Si or Ge), this method was 0.23 eV off on average, or 20% of the gap (54% at worst), and mostly too high, where guessing mid-gap is 26% off. Any that it didn't find in the gap (2) count as at its edge. That missed our pass mark, since it lacked over a fifth of the levels. It gave no value for 1 more. As it's run here, against 31 measured levels of 4d and 5d metals on a site (21 in Si or Ge), this method was 0.17 eV off on average, or 13% of the gap (32% at worst), and mostly too high, where guessing mid-gap is 25% off. Any that it didn't find in the gap (6) count as at its edge. That passed our mark. It gave no value for 2 more. The tests of the method as it's run here weren't blind: the calculation, and our rules for which values count, were refined after results on those cases had been seen, though nothing was fitted to them."}, "values": {"host_band_gap_eV": 1.15, "stable_charges": null, "transition_levels": [{"charges": "+5/+4", "above_valence_band_eV": 0.05, "below_conduction_band_eV": 1.11}, {"charges": "+4/+3", "above_valence_band_eV": 0.16, "below_conduction_band_eV": 0.99}, {"charges": "+3/+2", "above_valence_band_eV": 0.28, "below_conduction_band_eV": 0.87}, {"charges": "+2/+1", "above_valence_band_eV": null, "below_conduction_band_eV": null}, {"charges": "+1/0", "above_valence_band_eV": null, "below_conduction_band_eV": null}], "capture_of_a_carrier": {"check_of_the_relaxation_energy": {"method": "r²SCAN+rVV10 in VASP, on its own structures, corrected for each cell's size", "in_the_first_supercell_at_one_k_point_eV": 0.46, "in_96_atoms_with_four_k_points_eV": 0.68}, "doubt": "In r²SCAN+rVV10 a larger supercell with four k-points makes the relaxation energy 48% higher. Neither cell's value is known to be right. This capture's own is the first cell's, so it and the distance, Huang–Rhys factor, barrier and emission that go with it can't be trusted. The zero-phonon line doesn't depend on it.", "charge_before": 4, "captures": "electron", "zero_phonon_line_eV": 0.99, "relaxation_energy_eV": 0.32, "mean_phonon_energy_meV": null, "huang_rhys_factor": null, "classical_barrier_to_nonradiative_capture_eV": null, "emission_peak_if_radiative_eV": null, "emission_width_at_300_K_eV": null}}}}, "agreement": "This defect has no settled list of stable charges in HSE06 or DD-RSH-CAM, so the functionals aren't compared on those, or on whether it has donor or acceptor levels. Of the levels that can be compared, (+3/+2) differs most: r²SCAN+rVV10, HSE06 and DD-RSH-CAM put it 45%, 35% and 24% of the way up their gaps, and differ by 21% of the gap. Levels that aren't settled in r²SCAN+rVV10, HSE06 and DD-RSH-CAM are left out of this comparison, and may differ more. These results aren't independent: they share the structures that were supplied, the hybrids otherwise start from r²SCAN+rVV10's structures and spins, or from each other's, and try no other charge, and r²SCAN+rVV10 takes HSE06's band edges.", "formation_energy_from_the_elements_in_mid_gap": {"about": "The guest comes from its element at 0 K, and any atom that it replaces returns to its own, so no compound limits their chemical potentials. The Fermi level is in the middle of HSE06's gap, and each method has its own lowest charge there. The elements have r²SCAN's structures and magnetic orders in each method, but for weak moments and moves worth under 0.05 eV, and any change that r²SCAN found in a larger supercell is added in each. Unless it's noted otherwise, the r²SCAN and rev-vdW-DF2 values are VASP's, shifted by our DFT code's difference from it on single points in r²SCAN. The HSE06 value comes from the same code and supercells as its levels, with no dispersion forces. The rev-vdW-DF2 value comes from single points in VASP on r²SCAN's structures and spins, at each charge within 0.5 eV of the lowest in r²SCAN. HSE06's and rev-vdW-DF2's formation energies haven't been checked against measurements. The charge in mid-gap is +2 in r²SCAN+rVV10, +3 in rev-vdW-DF2.", "r²SCAN+rVV10": {"program": "VASP, shifted towards our DFT code", "charge": 2, "energy_eV": 3.19}, "HSE06": {"no_value": "It isn't settled in this method."}, "rev-vdW-DF2": {"program": "VASP, shifted towards our DFT code", "charge": 3, "energy_eV": 3.24}, "agreement": {"on_the_sign": "they agree", "spread_eV": 0.05, "spread_as_percent_of_the_mean_size": 2}}, "explaining_quantities": {"about": "These are for the first supercell, and the charges that came out stable, except those whose energy is only an estimate. Each functional relaxes from the last one's structure, and stops once it's predicted to gain under 8 meV more (16 in r²SCAN, after its first step), so distances may be a few hundredths of an Å off its own minimum, or still the last one's. One k-point can split bonds that should be equal, by as much as 6% for a soft centre in a narrow gap, and so a splitting of that size doesn't show a real distortion. A guest's move off its site may be false too. Orbitals are Kohn–Sham ones at the supercell's one k-point, which misses the band edges, and count from that functional's own valence-band top with no correction for the cell's charge, so they aren't transition levels. The nearest atoms needn't all be bonded.", "host_band_edges_on_r²SCAN+rVV10's_structure_with_the_mean_potentials_aligned": {"r²SCAN+rVV10": {"valence_band_top_eV": 0.0, "conduction_band_bottom_eV": 0.74}, "HSE06": {"valence_band_top_eV": -0.17, "conduction_band_bottom_eV": 0.87}}, "host_static_permittivity_in_r²SCAN_principal_values": [13.6, 13.6, 13.6], "r²SCAN+rVV10": {"moments_and_shares": "within VASP's atomic spheres", "by_charge": {"+5": {"nearest_atoms_Å": {"As": [2.49, 2.5, 2.5, 2.5]}, "largest_move_of_a_host_atom_Å": 0.27, "the_cell's_moment_μB": 0, "highest_filled_orbital": {"eV": -0.66, "percent_on_the_guest": 0}, "lowest_empty_orbital": {"eV": 0.79, "percent_on_the_guest": 56}}, "+3": {"no_atom_moved_in_this_functional": true, "nearest_atoms_Å": {"As": [2.52, 2.52, 2.56, 2.57], "Al": [2.71]}, "largest_move_of_a_host_atom_Å": 2.82, "the_cell's_moment_μB": 0, "highest_filled_orbital": {"eV": 0.12, "percent_on_the_guest": 38}, "lowest_empty_orbital": {"eV": 0.98, "percent_on_the_guest": 61}}, "+2": {"no_atom_moved_in_this_functional": true, "nearest_atoms_Å": {"Al": [2.76], "As": [2.86, 2.87, 2.87, 2.95, 2.96, 2.96], "In": [2.89, 2.9, 2.9]}, "largest_move_of_a_host_atom_Å": 0.31, "the_cell's_moment_μB": 3, "moment_on_the_guest_μB": 1.6, "highest_filled_orbital": {"eV": 0.31, "percent_on_the_guest": 60}, "lowest_empty_orbital": {"eV": 1.48, "percent_on_the_guest": 47}}}}, "HSE06": {"moments_and_shares": "Hirshfeld's and Voronoi's, in our DFT code", "by_charge": {"+5": {"is_settled": false, "no_atom_moved_in_this_functional": true, "nearest_atoms_Å": {"As": [2.49, 2.5, 2.5, 2.5]}, "largest_move_of_a_host_atom_Å": 0.27, "the_cell's_moment_μB": 0, "highest_filled_orbital": {"eV": -0.7, "percent_on_the_guest": 0}, "lowest_empty_orbital": {"eV": 1.16, "percent_on_the_guest": 33}}, "+4": {"is_settled": false, "nearest_atoms_Å": {"As": [2.53, 2.53, 2.53, 2.53], "Al": [3.13, 3.14]}, "largest_move_of_a_host_atom_Å": 0.22, "the_cell's_moment_μB": 1, "moment_on_the_guest_μB": 0.59, "highest_filled_orbital": {"eV": 0.5, "percent_on_the_guest": 39}, "lowest_empty_orbital": {"eV": 1.25, "percent_on_the_guest": 30}}, "+3": {"is_settled": false, "no_atom_moved_in_this_functional": true, "nearest_atoms_Å": {"As": [2.52, 2.52, 2.56, 2.57], "Al": [2.71]}, "largest_move_of_a_host_atom_Å": 2.82, "the_cell's_moment_μB": 0, "highest_filled_orbital": {"eV": 0.06, "percent_on_the_guest": 25}, "lowest_empty_orbital": {"eV": 1.34, "percent_on_the_guest": 20}}, "+2": {"is_settled": false, "no_atom_moved_in_this_functional": true, "nearest_atoms_Å": {"Al": [2.76], "As": [2.86, 2.87, 2.87, 2.95, 2.96, 2.96], "In": [2.89, 2.9, 2.9]}, "largest_move_of_a_host_atom_Å": 0.31, "the_cell's_moment_μB": 3, "moment_on_the_guest_μB": 1.9, "highest_filled_orbital": {"eV": 0.25, "percent_on_the_guest": 43}, "lowest_empty_orbital": {"eV": 1.9, "percent_on_the_guest": 27}}}}, "DD-RSH-CAM": {"moments_and_shares": "Hirshfeld's and Voronoi's, in our DFT code", "by_charge": {"+5": {"is_settled": false, "no_atom_moved_in_this_functional": true, "nearest_atoms_Å": {"As": [2.49, 2.5, 2.5, 2.5]}, "largest_move_of_a_host_atom_Å": 0.27, "the_cell's_moment_μB": 0, "highest_filled_orbital": {"eV": -0.69, "percent_on_the_guest": 0}, "lowest_empty_orbital": {"eV": 1.2, "percent_on_the_guest": 32}}, "+4": {"is_settled": false, "no_atom_moved_in_this_functional": true, "nearest_atoms_Å": {"As": [2.53, 2.54, 2.54, 2.54], "Al": [3.12, 3.13]}, "largest_move_of_a_host_atom_Å": 0.22, "the_cell's_moment_μB": 1, "moment_on_the_guest_μB": 0.61, "highest_filled_orbital": {"eV": 0.42, "percent_on_the_guest": 39}, "lowest_empty_orbital": {"eV": 1.28, "percent_on_the_guest": 30}}, "+3": {"is_settled": false, "no_atom_moved_in_this_functional": true, "nearest_atoms_Å": {"As": [2.52, 2.52, 2.56, 2.57], "Al": [2.71]}, "largest_move_of_a_host_atom_Å": 2.82, "the_cell's_moment_μB": 0, "highest_filled_orbital": {"eV": 0.06, "percent_on_the_guest": 25}, "lowest_empty_orbital": {"eV": 1.4, "percent_on_the_guest": 20}}, "+2": {"is_settled": false, "nearest_atoms_Å": {"Al": [2.76], "As": [2.85, 2.86, 2.86, 2.94, 2.94, 2.95], "In": [2.9, 2.91, 2.91]}, "largest_move_of_a_host_atom_Å": 0.32, "the_cell's_moment_μB": 3, "moment_on_the_guest_μB": 1.91, "highest_filled_orbital": {"eV": 0.2, "percent_on_the_guest": 42}, "lowest_empty_orbital": {"eV": 1.95, "percent_on_the_guest": 26}}}}}, "structure": {"host": {"relaxed_in": "r²SCAN+rVV10", "relaxed_by": "our DFT code", "cell": {"a": 5.973}, "sites": [["In", "3c", 0, 0.5, 0.5], ["Al", "1a", 0, 0, 0], ["As", "4e", 0.2392, 0.2392, 0.2392]], "starting_structure": "an ordered model of a disordered alloy, made by putting other elements into a structure from the Materials Project or the Crystallography Open Database and relaxing it with the learned potential PET-OMat"}, "defect_in_r²SCAN+rVV10": {"supercell_vectors_Å": [[-5.973, -5.973, 5.973], [-5.973, 5.973, 5.973], [-5.973, 0.0, -11.945]], "the_16_nearest_atoms_from_the_guest_by_charge_Å": {"+5": [["As", 1.51, 1.4, -1.41], ["As", -1.52, 1.39, 1.41], ["As", -1.51, -1.41, -1.4], ["As", 1.5, -1.41, 1.41], ["Al", 3.16, 0.01, 0.01], ["Al", -3.16, 0.0, -0.01], ["In", 0.0, -3.24, 0.0], ["In", -0.01, 3.24, 0.0], ["In", 0.0, -0.03, -3.25], ["In", -0.01, -0.02, 3.26], ["As", 4.44, 1.43, 1.48], ["As", -4.45, 1.43, -1.48], ["As", 4.49, -1.44, -1.41], ["As", -4.5, -1.44, 1.42], ["In", -2.89, -2.84, 2.84], ["In", 2.89, -2.84, -2.85]], "+3": [["As", -1.45, 1.43, -1.47], ["As", -1.49, -1.46, 1.41], ["As", 1.28, -1.57, -1.56], ["As", 1.29, 1.58, 1.57], ["Al", 2.71, 0.0, 0.01], ["In", -0.06, -2.99, 2.99], ["In", 2.84, -3.18, -0.03], ["In", -3.08, 0.02, 2.96], ["In", 2.84, 0.04, 3.19], ["In", 2.87, -0.05, -3.18], ["In", 2.89, 3.18, 0.07], ["In", -3.11, 2.96, -0.04], ["In", -0.06, 3.04, -3.04], ["In", -3.09, -3.0, -0.07], ["In", -3.11, -0.02, -3.0], ["In", -0.18, -3.13, -3.13]], "+2": [["Al", -1.58, -1.59, 1.6], ["As", -0.06, -2.86, 0.06], ["As", -2.86, -0.09, 0.06], ["As", -0.02, -0.09, 2.87], ["In", 1.66, -1.67, -1.67], ["In", -1.69, 1.67, -1.65], ["In", 1.68, 1.66, 1.68], ["As", -0.1, -0.07, -2.95], ["As", -0.05, 2.96, 0.06], ["As", 2.96, -0.07, 0.07], ["In", 1.48, 1.45, -4.44], ["Al", 4.43, -1.5, 1.5], ["In", -1.46, 1.45, 4.48], ["Al", -1.52, -1.5, -4.44], ["Al", -1.46, 4.48, 1.45], ["In", -1.51, -4.45, -1.5]]}}}, "notes": {"on all the methods": ["Charges from +5 to −3 were calculated, in a supercell of 48 atoms whose images lie 10.3 Å apart. There, at one mean-value k-point, away from Γ, VASP relaxed 149 defect structures with PBEsol, and then, with r²SCAN+rVV10, the best at each charge that the defect held. A relaxation stops, often at its first step in the second functional, once it is predicted to gain under 4 meV more in the first or 8 meV in the second (16 after its first step), and that gain is counted. One that runs out of steps may have up to 50 meV left. The size correction (after Kumagai and Oba) uses a static permittivity of 13.6. Of the structures in PBEsol, 72 began from random places, at charges of +5, +4, +3, +2, +1 and 0. Where PBEsol left other forms near the best there, the lowest few were relaxed in r²SCAN+rVV10 too. Last, 13 in PBEsol began from the best structure of a nearby charge. That stage, with its finds carried to nearby charges, lowered the first supercell's own state by 0.24 eV at +1. Since the first supercell's size can decide between close structures, three more of them, at charges of +2 and +1, were relaxed in r²SCAN+rVV10 in a larger one too. No clearly lower state came of that. After all that, two more structures were supplied, since other runs of ours suggested a lower state or a further stable charge. At +3 there was one that we had reached by relaxations, at this charge or others, from a starting structure with the guest in a host atom's place and that atom beside it. At +2 there was one that we had reached by relaxations, at this charge or others, in a further search of spins on some of the structures that this study had found in PBEsol. Each was relaxed in r²SCAN+rVV10 in the first supercell and, if it was sound there, in the larger one, which decides. That lowered r²SCAN+rVV10's own state by 0.30 eV at +3 and 0.41 eV at +2. Each form that we had reached so was also tried in PBEsol at any nearby charge where it seemed promising, and only the best were supplied.", "But for what was supplied, only its likeliest places and some random ones were calculated, so a lower one may have been missed.", "A guest that takes a host atom's site, and leaves that atom between the others, can count as this defect too, but the search often misses such forms. The values aren't compared with those of the two as separate defects, which may cost less.", "At a charge of +3 it has in effect taken one Al's site in the first supercell, so the atom without a site is the host's.", "Only the nearest neighbours are listed, so longer bonds may be left out.", "Every value leaves out spin–orbit coupling, which in r²SCAN+rVV10 narrows the host's gap by 0.10 eV (14%). It is strong in the 5d shell of Ta, so any level or spin that involves that shell is less sure.", "The host was relaxed with its symmetry kept. On a coarser k-mesh that both codes took, VASP's gap with the supercell's PAW files differs from our DFT code's in HSE06 by −0.013 eV (−1.3%), and in DD-RSH-CAM by −0.074 eV (−6.4%). The conduction-band bottom is set by our DFT code's gap, so depths below it from VASP's cells would change by as much against VASP's own.", "DD-RSH-CAM's share of exact exchange comes from the electronic permittivity in r²SCAN, and wasn't made self-consistent. Fitted to the screening in the random-phase approximation on r²SCAN's bands, its inverse range is 1.17 Å⁻¹.", "The search can still miss a lower structure. In 91 settled defects of a random sample, twelve further random starting structures at each charge that they held lowered the least energy at some Fermi level by over 0.1 eV in 11, in r²SCAN's first supercell. The median of those falls was 0.4 eV (17% of the gap), and the largest 1.9 eV. Counting unstable charges too, 27 of 424 states fell by over 0.1 eV. This record's values include no such further random structures.", "At a charge of +1, the stage with random starts replaced the search's earlier state, for a gain of under 0.5 eV. That earlier state may not have gone on to any larger supercell or hybrid, where it could be the lower. ", "To scale any error here, 0.1 eV is 9.6% of this crystal's gap in HSE06. The tests and other runs of ours that the methods' notes cite mostly used earlier builds of the programs."], "on r²SCAN+rVV10": ["Aligned by the mean electrostatic potential, HSE06's valence-band top lies 0.17 eV below r²SCAN+rVV10's, and its conduction-band bottom 0.13 eV above r²SCAN+rVV10's, whose gap is 0.74 eV with the supercell's settings. Unless it is said below, a deep level stays put while those edges move, so its depth changes by that edge's shift.", "With r²SCAN+rVV10, VASP also relaxed the states that are stable or nearly so in a larger supercell, of 96 atoms whose images lie 14.6 Å apart, and corrected them likewise. That changed their energies by −0.30 eV at +5, −0.20 eV at +4, −0.26 eV at +3, +0.03 eV at +2 and +0.02 eV at +1. In that cell they and the perfect crystal were last relaxed with four k-points in place of one, which by itself changed their energies by up to 0.05 eV. The results include those changes, while the structures are the first cell's. Any other charge takes the change of the nearest one that was repeated. Counting from the valence-band top, the first cell alone gave (+4/+3) at 0.10 eV; (+3/+2) at 0.19 eV; (+2/+1) not settled; (+1/0) not settled. A still larger cell might move (+3/+2) by up to as much again, either way.", "The level (+5/+3) takes more than one electron at once, but there the charge +4 lies 0.02 eV higher, so near that a negative U isn't shown. The level (+2/+1) isn't given: a further electron may well be held like the one before it, but this method can't show how deeply. It isn't known whether the defect can turn negative.", "At a charge of +3, it has 4 As at 2.52 to 2.57 Å and 1 Al at 2.71 Å, and one Al atom has moved 2.8 Å away from it. At a charge of +2, with three unpaired electrons and 83% of the atoms' spin on one Ta, it has 1 Al at 2.76 Å, 6 As at 2.86 to 2.96 Å and 3 In at 2.90 Å. At a charge of +5, it has 4 As at 2.50 Å.", "These energies put the crystal 8 meV per atom above its competing phases of other formulas, which is within the functional's error, so it is taken as level with them, which narrows the chemical potentials' range or fixes them. From its element at 0 K, whatever else that would form, it costs 0.60 eV less.", "Where Ta has a partly filled d or f shell, its levels are less sure, since r²SCAN misplaces such a shell. That near the valence-band top, and at so high a charge, (+5/+3) may not lie in the gap at all, given the error of the correction for the cell's size. At a charge of +5 the correction for the cell's size is 3.6 eV. It takes the charge as a point, and hasn't been tested here at so high a charge, so what rests on that state is less sure than usual.", "These further numbers aren't settled. By r²SCAN+rVV10's own states, at +5, +4, +3, +2, +1, 0, −1, −2 and −3, (+2/+1) lies 0.08 eV inside the conduction band, and (+1/0) lies 0.42 eV inside the conduction band.", "Whether a charge more negative than +1 is stable isn't known, since that turns on an energy that this method can't give.", "These numbers aren't settled, and are only for information. With the Fermi level at the valence-band top, the formation energy came out at 3.76 eV or less at a charge of +1, 4.79 eV or less at 0, 7.04 eV at −1, 8.99 eV at −2 and 11.16 eV at −3. A bound isn't a run's energy, but that of the next charge with a weakly bound carrier added.", "The size correction reaches 3.6 eV in the first supercell, so the energy at a charge of +5 and +4 is less sure. The level (+5/+3) lies inside r²SCAN's own valence band, and would leave the gap if it moved with that edge to HSE06's.", "The chemical potentials rest on energies at 0 K in r²SCAN+rVV10, by our DFT code, of the elements, the host and any competing phases, each relaxed within its symmetry and searched for lower magnetic states in small cells. Those phases were picked from lists of known and predicted crystals by earlier calculations and learned potentials' estimates, so one may have been missed. Unmeasured cells that seem to be only the host with a little of the guest weren't counted."], "on HSE06": ["Our DFT code then relaxed the perfect cell and 15 of the defect's structures in HSE06, on the same lattice but without dispersion forces. The perfect cell's atoms hardly moved. The valence-band top and the gap of 1.04 eV are HSE06's by our DFT code for the crystal's own cell, whose atoms were relaxed likewise, but on a k-mesh and with its symmetry kept. That hardly changed the gap.", "At each structure's end our DFT code searched for a lower electronic state, with the net spin free. The atoms were held in that search, so it can miss a state that is lower only once they have moved. For the states that count it found none more than 0.03 eV lower.", "Last, this hybrid relaxed the defect straight from each supplied structure. At +3 and +2 that gave the state that counts, whose gain on relaxing is from there.", "With r²SCAN+rVV10, VASP also relaxed the states that are stable or nearly so in a larger supercell, of 96 atoms whose images lie 14.6 Å apart, and corrected them likewise. That changed their energies by −0.30 eV at +5, −0.20 eV at +4, −0.26 eV at +3, +0.03 eV at +2 and +0.02 eV at +1. In that cell they and the perfect crystal were last relaxed with four k-points in place of one, which by itself changed their energies by up to 0.05 eV. HSE06 wasn't run in that cell, and its energies at those charges are given the same changes. A still larger cell might move a level by up to as much again, either way. Any other charge takes the change of the nearest one that was repeated.", "As the Fermi level rises through the gap, the defect's charge seems to go from +5 to +4, then +3, then +2, then +1, then 0. (+5/+4) lies 0.05 eV above the valence-band top and 0.98 eV below the conduction-band bottom. (+4/+3) lies 0.17 eV above the valence-band top and 0.87 eV below the conduction-band bottom. (+3/+2) lies 0.36 eV above the valence-band top and 0.67 eV below the conduction-band bottom. (+2/+1) isn't settled: at a charge of +1, a further electron may well be held like the one before it, but this method can't show by how much. (+1/0) isn't settled: at a charge of +1, a further electron may well be held like the one before it, but this method can't show by how much. It isn't known whether the defect can turn negative.", "Counting from the valence-band top, the study from r²SCAN+rVV10's energies, in the same gap, has (+5/+3) at 0.06 eV; (+3/+2) at 0.47 eV; (+2/+1) not settled; (+1/0) not settled. Not all of that study's levels are settled.", "At a charge of +3, it has 4 As at 2.52 to 2.57 Å and 1 Al at 2.71 Å, and one Al atom has moved 2.8 Å away from it. At a charge of +4, with one unpaired electron and 59% of the atoms' spin on one Ta, it has 4 As at 2.53 Å. At a charge of +2, with three unpaired electrons and 63% of the atoms' spin on one Ta, it has 1 Al at 2.76 Å, 6 As at 2.86 to 2.96 Å and 3 In at 2.90 Å. At a charge of +5, it has 4 As at 2.50 Å.", "The defect's own relaxation in HSE06 gained 0.00 eV at +5, 0.00 eV at +4, 0.00 eV at +3, 0.00 eV at +2, 0.01 eV at +1, 0.04 eV at 0, 0.05 eV at −1, 0.02 eV at −2 and 0.01 eV at −3.", "At a charge of +4 the defect can capture an electron from the conduction-band bottom, which frees 0.87 eV. The atoms then rearrange, by 41.3 amu^½ Å in mass-weighted distance, and give 0.32 eV to phonons. Of that relaxation, 0.17 eV is the correction for the cell's size, mostly for the ions' polarisation beyond it. The motion and its forces are only those within the cell. An atom moves by 1.5 Å or more, even to the nearest copy of the final structure. Any error in HSE06's gap passes into these energies. So this capture's relaxation may include a step from one well to another, which one pair of parabolas doesn't describe, and no phonon energy, Huang–Rhys factor, barrier or width is given. This isn't the light of a transition within Ta's own d or f shells, which wasn't calculated. This hybrid's light, as it's calculated here, wasn't checked against measurement. In r²SCAN+rVV10 a larger supercell with four k-points makes the relaxation energy 48% higher. Neither cell's value is known to be right. This capture's own is the first cell's, so it and the distance, Huang–Rhys factor, barrier and emission that go with it can't be trusted. The zero-phonon line doesn't depend on it. The guest has a host atom's site at a charge of +3 but not at +4, so the zero-phonon line and any relaxation energy include that rearrangement, which a capture may not bring about.", "Where Ta has a partly filled d or f shell, its levels are less sure, since its starting structures and spins come mostly from semilocal functionals, and a hybrid too can misplace such a shell. That near the valence-band top, and at so high a charge, (+5/+4) and (+4/+3) may not lie in the gap at all, given the error of the correction for the cell's size. At a charge of +5 the correction for the cell's size is 3.2 eV. It takes the charge as a point, and hasn't been tested here at so high a charge, so what rests on that state is less sure than usual.", "These further numbers aren't settled. By HSE06's own states, at +5, +4, +3, +2, +1, 0, −1, −2 and −3, (+2/+1) lies 0.17 eV inside the conduction band, and (+1/0) lies 0.53 eV inside the conduction band.", "The charges +4 and +3 are stable by 0.09 eV at most, which is within this method's error, so they may not all be stable."], "on DD-RSH-CAM": ["Our DFT code then relaxed the perfect cell and 15 of the defect's structures in DD-RSH-CAM, on the same lattice but without dispersion forces. The perfect cell's atoms hardly moved. The valence-band top and the gap of 1.15 eV are DD-RSH-CAM's by our DFT code for the crystal's own cell, whose atoms were relaxed likewise, but on a k-mesh and with its symmetry kept. That hardly changed the gap. DD-RSH-CAM's share of exact exchange falls from 100% at short range to 9% at long range, which is the inverse of the crystal's electronic permittivity, and is half way between at 0.4 Å.", "At each structure's end our DFT code searched for a lower electronic state, with the net spin free. The atoms were held in that search, so it can miss a state that is lower only once they have moved. For the states that count it found none more than 0.03 eV lower.", "Last, this hybrid relaxed the defect straight from each supplied structure. At +3 and +2 that gave the state that counts, whose gain on relaxing is from there.", "With r²SCAN+rVV10, VASP also relaxed the states that are stable or nearly so in a larger supercell, of 96 atoms whose images lie 14.6 Å apart, and corrected them likewise. That changed their energies by −0.30 eV at +5, −0.20 eV at +4, −0.26 eV at +3, +0.03 eV at +2 and +0.02 eV at +1. In that cell they and the perfect crystal were last relaxed with four k-points in place of one, which by itself changed their energies by up to 0.05 eV. DD-RSH-CAM wasn't run in that cell, and its energies at those charges are given the same changes. A still larger cell might move a level by up to as much again, either way. Any other charge takes the change of the nearest one that was repeated.", "As the Fermi level rises through the gap, the defect's charge seems to go from +5 to +4, then +3, then +2, then +1, then 0. (+5/+4) lies 0.05 eV above the valence-band top and 1.11 eV below the conduction-band bottom. (+4/+3) lies 0.16 eV above the valence-band top and 0.99 eV below the conduction-band bottom. (+3/+2) lies 0.28 eV above the valence-band top and 0.87 eV below the conduction-band bottom. (+2/+1) isn't settled: at a charge of +1, a further electron may well be held like the one before it, but this method can't show by how much. (+1/0) isn't settled: at a charge of +1, a further electron may well be held like the one before it, but this method can't show by how much. It isn't known whether the defect can turn negative.", "Counting from the valence-band top, the study from r²SCAN+rVV10's energies, in HSE06's gap of 1.0 eV, has (+5/+3) at 0.06 eV; (+3/+2) at 0.47 eV; (+2/+1) not settled; (+1/0) not settled. That puts (+5/+3) 0.97 eV and (+3/+2) 0.56 eV below HSE06's conduction-band bottom. Not all of that study's levels are settled.", "At a charge of +3, it has 4 As at 2.52 to 2.57 Å and 1 Al at 2.71 Å, and one Al atom has moved 2.8 Å away from it. At a charge of +4, with one unpaired electron and 61% of the atoms' spin on one Ta, it has 4 As at 2.54 Å. At a charge of +2, with three unpaired electrons and 64% of the atoms' spin on one Ta, it has 1 Al at 2.76 Å, 6 As at 2.85 to 2.95 Å and 3 In at 2.91 Å. At a charge of +5, it has 4 As at 2.50 Å.", "The defect's own relaxation in DD-RSH-CAM gained 0.00 eV at +5, 0.00 eV at +4, 0.00 eV at +3, 0.01 eV at +2, 0.01 eV at +1, 0.02 eV at 0, 0.05 eV at −1, 0.02 eV at −2 and 0.01 eV at −3.", "At a charge of +4 the defect can capture an electron from the conduction-band bottom, which frees 0.99 eV. The atoms then rearrange, by 41.3 amu^½ Å in mass-weighted distance, and give 0.32 eV to phonons. Of that relaxation, 0.18 eV is the correction for the cell's size, mostly for the ions' polarisation beyond it. The motion and its forces are only those within the cell. An atom moves by 1.5 Å or more, even to the nearest copy of the final structure. Any error in DD-RSH-CAM's gap passes into these energies. So this capture's relaxation may include a step from one well to another, which one pair of parabolas doesn't describe, and no phonon energy, Huang–Rhys factor, barrier or width is given. This isn't the light of a transition within Ta's own d or f shells, which wasn't calculated. This hybrid's light, as it's calculated here, wasn't checked against measurement. In r²SCAN+rVV10 a larger supercell with four k-points makes the relaxation energy 48% higher. Neither cell's value is known to be right. This capture's own is the first cell's, so it and the distance, Huang–Rhys factor, barrier and emission that go with it can't be trusted. The zero-phonon line doesn't depend on it. The guest has a host atom's site at a charge of +3 but not at +4, so the zero-phonon line and any relaxation energy include that rearrangement, which a capture may not bring about.", "Where Ta has a partly filled d or f shell, its levels are less sure, since its starting structures and spins come mostly from semilocal functionals, and a hybrid too can misplace such a shell. That near the valence-band top, and at so high a charge, (+5/+4), (+4/+3) and (+3/+2) may not lie in the gap at all, given the error of the correction for the cell's size. At a charge of +5 the correction for the cell's size is 3.2 eV. It takes the charge as a point, and hasn't been tested here at so high a charge, so what rests on that state is less sure than usual.", "These further numbers aren't settled. By DD-RSH-CAM's own states, at +5, +4, +3, +2, +1, 0, −1, −2 and −3, (+2/+1) lies 0.10 eV inside the conduction band, and (+1/0) lies 0.58 eV inside the conduction band.", "The charges +4 and +3 are stable by 0.06 eV at most, which is within this method's error, so they may not all be stable."]}, "run_times": ["HSE06 single point, with a search for lower states, in our DFT code (48 atoms): 138 s on 8 vCPUs (AMD EPYC).", "HSE06 relaxation, with a search for lower states, in our DFT code, 14 runs (48 to 49 atoms): 60 to 1,677 s each on 8 vCPUs (AMD EPYC, Intel Xeon).", "HSE06 band edges of the host in our DFT code (8 atoms): 7 s on 16 vCPUs (AMD EPYC).", "HSE06 relaxation of the host's own cell in our DFT code (8 atoms): 22 s on 8 vCPUs (Intel Xeon).", "HSE06 band edges of the host in our DFT code (8 atoms): 18 s on 8 vCPUs (AMD EPYC).", "DD-RSH-CAM single point, with a search for lower states, in our DFT code (48 atoms): 179 s on 8 vCPUs (AMD EPYC).", "DD-RSH-CAM relaxation, with a search for lower states, in our DFT code, 14 runs (48 to 49 atoms): 82 to 2,122 s each on 8 vCPUs (AMD EPYC, Intel Xeon).", "DD-RSH-CAM band edges of the host in our DFT code (8 atoms): 8 s on 16 vCPUs (AMD EPYC).", "DD-RSH-CAM relaxation of the host's own cell in our DFT code (8 atoms): 57 s on 8 vCPUs (Intel Xeon).", "DD-RSH-CAM band edges of the host in our DFT code (8 atoms): 63 s on 8 vCPUs (Intel Xeon).", "HSE06 relaxation, with a search for lower states, in our DFT code, 3 runs (49 atoms): 15 to 19 s each on one H100.", "HSE06 single point, with a search for lower states, in our DFT code (49 atoms): 16 s on one H100.", "DD-RSH-CAM relaxation, with a search for lower states, in our DFT code, 3 runs (49 atoms): 24 to 27 s each on one H100.", "DD-RSH-CAM single point, with a search for lower states, in our DFT code (49 atoms): 19 s on one H100.", "HSE06 single point of a reference in our DFT code (1 atoms): 13 s on 8 vCPUs (AMD EPYC).", "r²SCAN+rVV10 single point, with a search for lower states, in our DFT code, 4 runs (48 to 49 atoms): 31 to 137 s each on 8 vCPUs (AMD EPYC, AMD EPYC 9755, Intel Xeon).", "r²SCAN+rVV10 single point of a reference in our DFT code (1 atoms): 4 s on 8 vCPUs (AMD EPYC).", "G₀W₀ of the host in our DFT code (8 atoms): 101 s on 16 vCPUs (Intel Xeon).", "G₀W₀ of a doped supercell in our DFT code, 2 runs (49 atoms): 108 to 122 s each on 16 vCPUs (AMD EPYC 9755, Intel Xeon)."]}